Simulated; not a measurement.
{"formula": "La21Mn8C12Bi7", "space_group": "Fm-3m", "property": "surface energy and work function", "of": {"face": "(1 1 1)", "terminations": ["La, with Mn at 0.88 Å beneath it as cut", "Mn, with 3 C at 0.12 Å beneath it as cut"]}, "method": {"name": "r²SCAN on a slab", "program": "dft", "known_error": "In our r²SCAN tests on four faces of Fe and Ni, work functions were 0.25 to 1.0 eV too low, and Fe's mean surface energy matched measurement; other magnets' are untested."}, "notes": ["The slab was started in the crystal's magnetic order, and no other was tried at the face.", "The surface stress is rough: in our test on one face of a metal, it went from 0.8 to 1.9 N/m with the mesh and the thickness.", "The moments are sizes, for each element's outermost atoms, however deep those lie. Each is within a sphere whose radius is about 0.4 of its atom's shortest bond, so a change in that bond at the face changes the value by that alone.", "The cut breaks 15.6 La–La (3.72 to 4.04 Å), 7.4 La–Bi (3.46 Å), 4.9 La–C (2.55 Å) and 4.9 La–Mn (3.38 Å) bonds per nm², for the two new faces together.", "The slab's two sides differ, so its energy and stress are their means, and any pair of numbers is in the order of the terminations.", "The slab is bare and stoichiometric. A learned potential (PET-OMat) chose its cut and starting positions, from which r²SCAN relaxed it, with its middle held. A reconstruction may have been missed, and no other thickness was tried.", "The values leave out spin–orbit coupling.", "The remaining notes are on the crystal's structure and ground state.", "r²SCAN can give a metal moments that are too large, or that the real one lacks, and can choose the wrong order."], "caution": "Some of these results are doubtful; see the notes after them.", "structure": {"cell": {"a": 16.755}, "sites": [["La", "4a", 0, 0, 0], ["La", "32f", 0.1383, 0.1383, 0.1383], ["La", "48i", 0.5, 0.1713, 0.1713], ["Mn", "32f", 0.306, 0.306, 0.306], ["C", "48g", 0.1046, 0.25, 0.25], ["Bi", "4b", 0.5, 0.5, 0.5], ["Bi", "24e", 0.2066, 0, 0]], "relaxed_in": "r²SCAN", "starting_structure": "a measured one from the Crystallography Open Database", "slab": {"atoms": 96, "thickness_A": 19.3, "surface_cell": {"a": 11.85, "b": 11.85, "gamma": 120.0}}}, "values": {"mean_surface_energy_J_per_m2": 0.94, "work_function_eV": [2.77, 2.92], "mean_tensile_surface_stress_averaged_over_directions_N_per_m": 0.8, "outer_atoms_move_out_from_slab_middle_A": [{"La": -0.42}, {"Mn": -0.19}], "moment_within_spheres_of_topmost_atoms_μB": [{"Mn": 2.31}, {"Mn": 2.29}], "their_moment_within_spheres_in_the_crystal_μB": [{"Mn": 2.56}, {"Mn": 2.56}]}, "ground_state": {"method": "r²SCAN", "program": "dft", "energy_above_hull_meV_per_atom": 0, "magnetic_order": "antiferromagnetic"}, "notes_on_the_results": {"notes": ["The final run, on a finer mesh than the relaxation's, leaves forces of up to 0.15 eV/Å, so the moves are rough.", "The remaining notes are on the crystal's structure and ground state.", "In its magnetic order, a distortion shifts atoms by up to 0.09 Å, which is averaged out in the structure that is given."]}, "run_times": {"this_property": ["The learned potential PET-OMat, first guess at the structure, which DFT may not use (48 atoms): 16 s on 4 vCPUs (AMD EPYC).", "The learned potential PET-OMat, screening and relaxations of candidate slabs, 3 runs (at most 96 atoms): from 42 s (1 face) to 3.0 min (3 faces) on 16 vCPUs (AMD EPYC), summing to 5.0 min.", "r²SCAN relaxation in a fixed cell, 3 runs (96 atoms, spin-polarised, cell with vacuum): from 20 min (16 k-points, 12 steps) to 48 min (12 k-points, 13 steps) on 32 vCPUs, summing to 97 min.", "r²SCAN relaxation in a fixed cell (96 atoms, 16 k-points, spin-polarised, cell with vacuum, 6 steps): 26 min on 16 vCPUs (Intel Xeon).", "r²SCAN single point, 5 runs (spin-polarised): from 10 min (48 atoms, 220 k-points) to 23 min (96 atoms, 25 k-points, cell with vacuum) on 32 vCPUs (Intel Xeon), summing to 78 min.", "r²SCAN single point, 2 runs (spin-polarised): 15 min (96 atoms, 25 k-points, cell with vacuum) and 26 min (48 atoms, 175 k-points) on 16 vCPUs (Intel Xeon).", "Together these used 113 vCPU-hours.", "These runs were for 4 cuts of its faces together."]}}